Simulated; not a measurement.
{"material": "amorphous SiO₂/largely crystalline HfO₂ with an oxide layer of 75% Be and 25% Y", "family": "dipole layers between amorphous silica and largely crystalline hafnia", "design": {"dopant": "Be", "codopant": "Y", "share": 25}, "added_cations_1e14_per_cm2": {"Be": 5.44, "Y": 1.81}, "method": "Learned potentials made this structure. NEP89 quenched the two films, and PET-MAD relaxed them, and then, with every mass set to 25 u, melted the middle of the stack at 5000 K, held it at 3200 K for 4.5 ps, cooled it to 1400 K in 9 ps and then to 100 K, and relaxed it. r²SCAN at 500 eV (PAW, Γ point, dipole correction) then relaxed it for up to 12 steps, towards 0.12 eV/Å. Atoms tagged 0 stayed where the potentials put them, and those tagged 2 moved as one body. The undoped stacks' and crystalline oxides' values were calculated beforehand in the DFT code, with the same PAW files. A threshold shift is the vacuum step of a blank, which is the same stack with a layer of HfO₂, less this stack's.", "check_against_measurements": "This method missed its check: for six elements, differences between mean shifts were 0.32 V off, where 0.25 was allowed and predicting no change gives 0.44. That supports a large change's direction, and not its size. The other quantities are unchecked. No measured shift was compared for Be. Measured with Y alone, in other stacks: −0.14 V for 0.1 nm of its oxide, and −0.22 V for 0.7 nm (Zheng et al., IEEE Transactions on Electron Devices, 2022).", "limits": "There is no silicon channel, gate metal or fixed charge, and the layer was put at the interface by hand. The potentials have no explicit long-range electrostatics. PET-MAD's energies favour large dipoles more than r²SCAN's do, so it probably exaggerates differences between layers. The slab's free faces can set its gap. The melt's height is fixed by an assumed volume for each oxide, which the added thickness mostly repeats.", "note": "This is one small glass. Its step scatters from glass to glass by 0.6 to 1.2 V, depending on the layer, so only the mean of many is a prediction. A state's shares are as the DFT code divides it among the atoms, and another division would give other shares.", "zero_of_the_shifts": "The blank only adds HfO₂ to HfO₂, which should shift nothing, yet its vacuum step lies 0.26 ± 0.05 V from that of the stack with no layer, for an unknown cause. So the zero of these shifts is unsure by about that much, and those from the blank were mostly more negative than the measured ones. This layer's mean shift is negative from the blank and positive from the stack with no layer, so the calculation doesn't show which way it moves a threshold.", "threshold_shift_of_all_cells_V": {"mean": -0.084, "standard_error": 0.073, "cells": 128, "mean_from_the_stack_with_no_layer": 0.18}, "r2SCAN": {"vacuum_step_hafnia_less_silica_eV": -2.594, "slab_gap_eV": 3.73, "highest_filled_state_shares": {"O": 0.94, "Si": 0.04, "Hf": 0.0, "Be": 0.02, "Y": 0.01}, "lowest_empty_state_shares": {"O": 0.4, "Si": 0.0, "Hf": 0.6, "Be": 0.0, "Y": 0.0}, "threshold_shift_V": 0.698, "largest_force_left_eV_per_angstrom": 0.105, "dopants": {"Be": {"effective_coordination_number": 3.05, "oxygen_bond_angstrom": 1.563, "share_of_its_oxygens_on_Si": 0.67, "share_of_its_oxygens_on_Hf": 0.33}, "Y": {"effective_coordination_number": 5.34, "oxygen_bond_angstrom": 2.284, "share_of_its_oxygens_on_Si": 0.6, "share_of_its_oxygens_on_Hf": 0.3}}, "Si_O_Si_bridges": 39, "oxygens_on_one_Si": 18, "O_O_bonds": 0}, "structure_from_the_learned_potentials": {"cell_angstrom": [10.5, 10.5, 28.0], "elements": "O O O O Si Si O Si Si Si Si O O Si O O O O Si O O O Si O O O Si Si O Si Si Si Si O O O O Si O O O Si O Si O O O O Si O O O O O O Si Si O Si O O O O O Si O O O O Si O O Hf O O O O O O O O O O O O O O Hf O Hf O Hf O O Hf O O O O O Hf Hf O Hf O O O O O Hf O Hf Hf Hf O Hf O Hf O Hf O O O O O O Hf Hf Hf O Hf O O O Hf Hf Hf O O O O Hf Hf O O Be Be O Be O O Y O O O Y Be Be O Be O", "tags": "11100110101111110100100100100100010101110111101110000011010011101010010111211112112221122211221212112121222222211222121212121112221211212112111211111111111111111", "positions_angstrom": [[1.502, 3.794, 10.918], [9.109, 1.514, 16.633], [0.073, 8.866, 12.131], [1.158, 9.436, 7.297], [10.282, 9.322, 8.103], [7.593, 5.959, 12.126], [6.537, 0.917, 10.805], [3.871, 9.848, 6.611], [8.86, 5.866, 16.228], [7.702, 5.45, 6.563], [3.521, 0.397, 9.463], [4.698, 6.974, 11.16], [3.941, 3.025, 11.621], [0.078, 7.217, 11.831], [4.852, 0.755, 12.959], [7.555, 4.584, 13.001], [6.388, 6.367, 6.363], [1.817, 1.992, 12.795], [8.786, 3.986, 8.956], [4.925, 8.612, 6.441], [10.197, 4.643, 9.272], [4.45, 1.598, 8.933], [5.206, 7.167, 7.124], [1.544, 2.129, 15.289], [5.641, 7.363, 8.689], [8.546, 9.056, 5.523], [5.279, 7.694, 12.524], [4.771, 2.083, 7.419], [7.656, 3.997, 5.828], [1.13, 5.007, 9.897], [1.164, 9.407, 5.685], [3.706, 4.853, 8.019], [9.131, 0.048, 5.926], [4.799, 4.988, 9.245], [3.899, 6.18, 7.084], [8.171, 3.126, 10.251], [9.299, 10.493, 7.556], [7.987, 1.696, 11.125], [10.344, 0.124, 14.268], [0.62, 5.976, 18.898], [9.624, 7.906, 7.643], [0.933, 2.854, 13.942], [0.914, 6.767, 13.141], [9.814, 0.297, 15.743], [4.235, 10.095, 10.651], [0.422, 7.996, 5.277], [2.317, 1.264, 10.233], [6.921, 5.809, 10.64], [5.524, 6.288, 9.927], [3.931, 3.467, 7.188], [6.352, 2.299, 7.287], [4.395, 0.877, 6.376], [0.125, 0.099, 5.22], [2.744, 9.601, 5.426], [5.326, 4.853, 14.614], [2.459, 2.534, 11.307], [9.46, 7.758, 6.007], [0.898, 6.47, 10.623], [7.792, 2.586, 6.634], [8.871, 6.288, 5.787], [6.601, 6.885, 13.008], [7.608, 2.096, 12.66], [9.073, 6.605, 11.921], [8.246, 1.367, 5.644], [5.461, 0.009, 11.627], [8.867, 2.793, 7.845], [2.236, 6.56, 15.238], [2.251, 5.004, 8.718], [7.91, 5.144, 8.168], [1.039, 5.826, 14.419], [3.472, 9.816, 8.199], [0.0, 9.325, 9.66], [1.867, 2.306, 17.306], [0.822, 7.752, 17.218], [1.516, 9.474, 22.778], [5.893, 8.008, 16.692], [8.675, 5.909, 19.269], [10.163, 5.867, 15.277], [4.215, 2.574, 14.917], [6.759, 5.975, 22.78], [3.236, 9.546, 19.158], [7.379, 3.111, 15.026], [1.831, 7.723, 20.961], [9.574, 9.478, 22.728], [9.57, 5.982, 22.735], [9.218, 0.702, 11.047], [0.61, 0.307, 16.882], [5.611, 0.726, 22.349], [4.361, 4.233, 20.768], [8.203, 5.979, 21.258], [5.77, 9.525, 18.845], [4.669, 7.843, 18.716], [4.361, 0.726, 20.762], [7.086, 4.228, 20.965], [5.673, 6.037, 16.288], [7.086, 0.727, 20.964], [3.241, 5.909, 19.104], [4.317, 5.986, 22.726], [6.199, 4.233, 17.123], [1.217, 4.197, 17.257], [5.615, 4.227, 22.352], [4.734, 0.781, 18.549], [7.085, 7.727, 20.967], [4.746, 4.246, 18.639], [1.834, 0.726, 20.96], [9.613, 0.727, 20.774], [9.573, 2.477, 22.729], [6.76, 9.477, 22.78], [1.831, 4.229, 20.955], [2.949, 9.475, 21.244], [4.318, 9.478, 22.717], [9.792, 0.699, 18.671], [1.946, 9.367, 17.618], [0.368, 0.725, 22.355], [9.612, 4.229, 20.775], [5.61, 7.726, 22.353], [1.55, 4.362, 14.008], [0.369, 4.226, 22.356], [3.34, 7.817, 17.24], [0.366, 7.724, 22.359], [0.501, 9.515, 19.04], [1.515, 5.972, 22.779], [8.446, 9.477, 18.932], [1.516, 2.479, 22.772], [3.277, 2.581, 18.819], [0.545, 2.275, 18.798], [7.363, 2.607, 17.096], [2.951, 5.977, 21.247], [8.201, 9.477, 21.256], [4.318, 2.478, 22.716], [10.004, 4.285, 18.739], [6.76, 2.477, 22.776], [5.799, 2.469, 18.752], [3.254, 0.578, 17.005], [8.203, 2.477, 21.255], [9.861, 7.597, 18.71], [2.95, 2.478, 21.242], [5.656, 6.133, 18.437], [8.495, 2.448, 18.99], [9.613, 7.724, 20.774], [3.821, 4.802, 16.743], [2.084, 6.083, 17.4], [7.213, 9.355, 17.262], [4.36, 7.725, 20.765], [8.668, 7.217, 17.103], [2.797, 7.857, 14.305], [0.632, 9.492, 13.565], [8.908, 4.436, 17.054], [8.372, 2.909, 13.735], [8.766, 9.62, 16.062], [4.187, 7.762, 13.69], [5.506, 2.902, 13.061], [6.012, 9.097, 12.138], [2.031, 9.227, 14.263], [7.489, 5.841, 15.373], [3.18, 0.737, 14.424], [4.281, 3.984, 15.395], [10.029, 9.942, 10.932], [9.882, 2.927, 13.84], [7.007, 4.6, 14.504], [6.392, 0.713, 17.034]]}, "structure_after_r2SCAN": {"cell_angstrom": [10.5, 10.5, 28.0], "elements": "O O O O Si Si O Si Si Si Si O O Si O O O O Si O O O Si O O O Si Si O Si Si Si Si O O O O Si O O O Si O Si O O O O Si O O O O O O Si Si O Si O O O O O Si O O O O Si O O Hf O O O O O O O O O O O O O O Hf O Hf O Hf O O Hf O O O O O Hf Hf O Hf O O O O O Hf O Hf Hf Hf O Hf O Hf O Hf O O O O O O Hf Hf Hf O Hf O O O Hf Hf Hf O O O O Hf Hf O O Be Be O Be O O Y O O O Y Be Be O Be O", "tags": "11100110101111110100100100100100010101110111101110000011010011101010010111211112112221122211221212112121222222211222121212121112221211212112111211111111111111111", "positions_angstrom": [[1.564, 3.794, 10.892], [9.442, 1.571, 16.45], [0.24, 8.92, 12.074], [1.158, 9.436, 7.297], [10.282, 9.322, 8.103], [7.75, 5.999, 12.015], [6.638, 0.913, 10.693], [3.871, 9.848, 6.611], [9.136, 5.882, 16.036], [7.702, 5.45, 6.563], [3.534, 0.388, 9.442], [4.791, 6.928, 11.184], [4.043, 2.99, 11.492], [0.218, 7.283, 11.718], [5.053, 0.754, 12.885], [7.771, 4.597, 12.838], [6.388, 6.367, 6.363], [1.968, 1.964, 12.688], [8.786, 3.986, 8.956], [4.925, 8.612, 6.441], [10.194, 4.63, 9.309], [4.45, 1.598, 8.933], [5.206, 7.167, 7.124], [1.72, 2.189, 15.144], [5.641, 7.363, 8.689], [8.546, 9.056, 5.523], [5.462, 7.712, 12.461], [4.771, 2.083, 7.419], [7.656, 3.997, 5.828], [1.145, 5.0, 9.879], [1.164, 9.407, 5.685], [3.706, 4.853, 8.019], [9.131, 0.048, 5.926], [4.818, 4.987, 9.239], [3.899, 6.18, 7.084], [8.175, 3.14, 10.234], [9.299, 10.493, 7.556], [8.077, 1.684, 11.042], [10.636, 0.221, 14.068], [0.963, 6.012, 18.684], [9.624, 7.906, 7.643], [1.112, 2.882, 13.787], [1.109, 6.817, 12.99], [10.143, 0.365, 15.555], [4.274, 10.124, 10.647], [0.422, 7.996, 5.277], [2.319, 1.249, 10.176], [7.012, 5.842, 10.567], [5.573, 6.275, 9.9], [3.931, 3.467, 7.188], [6.352, 2.299, 7.287], [4.395, 0.877, 6.376], [0.125, 0.099, 5.22], [2.744, 9.601, 5.426], [5.588, 4.852, 14.419], [2.545, 2.531, 11.207], [9.46, 7.758, 6.007], [0.989, 6.499, 10.516], [7.792, 2.586, 6.634], [8.871, 6.288, 5.787], [6.792, 6.92, 12.942], [7.724, 2.066, 12.584], [9.209, 6.688, 11.825], [8.246, 1.367, 5.644], [5.577, 0.007, 11.525], [8.867, 2.793, 7.845], [2.508, 6.538, 15.043], [2.251, 5.004, 8.718], [7.91, 5.144, 8.168], [1.292, 5.839, 14.224], [3.472, 9.816, 8.199], [0.018, 9.277, 9.656], [2.22, 2.352, 17.098], [1.16, 7.78, 17.005], [1.922, 9.505, 22.546], [6.234, 8.062, 16.472], [9.035, 5.937, 19.04], [10.444, 5.87, 15.109], [4.381, 2.618, 14.784], [7.165, 6.007, 22.549], [3.608, 9.571, 18.912], [7.636, 3.139, 14.878], [2.237, 7.754, 20.729], [9.98, 9.51, 22.496], [9.976, 6.014, 22.503], [9.341, 0.743, 10.973], [0.936, 0.329, 16.675], [6.017, 0.757, 22.117], [4.767, 4.264, 20.536], [8.609, 6.01, 21.027], [6.142, 9.562, 18.634], [5.023, 7.895, 18.47], [4.767, 0.757, 20.531], [7.492, 4.259, 20.733], [5.942, 6.104, 16.045], [7.492, 0.758, 20.733], [3.602, 5.954, 18.892], [4.723, 6.017, 22.494], [6.492, 4.274, 16.903], [1.541, 4.23, 17.064], [6.021, 4.258, 22.12], [5.102, 0.818, 18.304], [7.491, 7.759, 20.735], [5.098, 4.287, 18.414], [2.24, 0.757, 20.729], [10.019, 0.758, 20.543], [9.979, 2.508, 22.498], [7.166, 9.509, 22.549], [2.237, 4.261, 20.723], [3.355, 9.506, 21.013], [4.724, 9.51, 22.486], [10.146, 0.729, 18.443], [2.29, 9.392, 17.37], [0.774, 0.756, 22.124], [10.018, 4.261, 20.544], [6.016, 7.758, 22.121], [1.77, 4.374, 13.794], [0.775, 4.257, 22.124], [3.69, 7.828, 16.988], [0.772, 7.756, 22.127], [0.879, 9.554, 18.818], [1.921, 6.003, 22.547], [8.811, 9.513, 18.717], [1.922, 2.51, 22.54], [3.656, 2.606, 18.605], [0.915, 2.289, 18.58], [7.682, 2.663, 16.903], [3.357, 6.008, 21.016], [8.607, 9.509, 21.025], [4.724, 2.509, 22.485], [10.361, 4.304, 18.507], [7.166, 2.508, 22.544], [6.166, 2.503, 18.55], [3.583, 0.607, 16.77], [8.609, 2.508, 21.023], [10.209, 7.636, 18.472], [3.356, 2.51, 21.011], [5.998, 6.184, 18.19], [8.869, 2.489, 18.798], [10.019, 7.755, 20.543], [4.124, 4.846, 16.554], [2.412, 6.106, 17.201], [7.554, 9.4, 17.043], [4.766, 7.757, 20.533], [8.988, 7.247, 16.894], [3.038, 7.883, 14.245], [0.862, 9.505, 13.46], [9.203, 4.459, 16.865], [8.561, 2.918, 13.566], [9.131, 9.663, 15.887], [4.452, 7.837, 13.696], [5.648, 2.926, 12.893], [6.169, 9.089, 11.974], [2.235, 9.224, 14.22], [7.765, 5.852, 15.188], [3.365, 0.757, 14.272], [4.547, 4.024, 15.228], [10.138, 9.976, 10.905], [10.065, 2.979, 13.656], [7.25, 4.599, 14.334], [6.722, 0.749, 16.816]]}, "run_times": ["melt and quench of 2 cells with the learned potential PET-MAD, 64 runs (161 atoms): 2,073 to 7,025 s each on 4 vCPUs (AMD EPYC, Intel Xeon).", "r²SCAN relaxation, 128 runs (161 atoms): 112 to 794 s each on 16 vCPUs (AMD EPYC, Intel Xeon).", "HSE06 single point, 4 runs (161 atoms): 350 to 705 s each on 16 vCPUs (AMD EPYC, Intel Xeon)."]}